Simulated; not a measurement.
{"material": "amorphous SiO₂/largely crystalline HfO₂ with an oxide layer of 50% B and 50% Bi", "family": "dipole layers between amorphous silica and largely crystalline hafnia", "design": {"dopant": "Bi", "codopant": "B", "share": 50}, "added_cations_1e14_per_cm2": {"B": 3.63, "Bi": 3.63}, "method": "Learned potentials made this structure. NEP89 quenched the two films, and PET-MAD relaxed them, and then, with every mass set to 25 u, melted the middle of the stack at 5000 K, held it at 3200 K for 4.5 ps, cooled it to 1400 K in 9 ps and then to 100 K, and relaxed it. r²SCAN at 500 eV (PAW, Γ point, dipole correction) then relaxed it for up to 12 steps, towards 0.12 eV/Å. Atoms tagged 0 stayed where the potentials put them, and those tagged 2 moved as one body. The undoped stacks' and crystalline oxides' values were calculated beforehand in the DFT code, with the same PAW files. A threshold shift is the vacuum step of a blank, which is the same stack with a layer of HfO₂, less this stack's.", "check_against_measurements": "This method missed its check: for six elements, differences between mean shifts were 0.32 V off, where 0.25 was allowed and predicting no change gives 0.44. That supports a large change's direction, and not its size. The other quantities are unchecked. No measured shift was compared for B. No measured shift was compared for Bi.", "limits": "There is no silicon channel, gate metal or fixed charge, and the layer was put at the interface by hand. The potentials have no explicit long-range electrostatics. PET-MAD's energies favour large dipoles more than r²SCAN's do, so it probably exaggerates differences between layers. The slab's free faces can set its gap. The melt's height is fixed by an assumed volume for each oxide, which the added thickness mostly repeats.", "note": "This is one small glass. Its step scatters from glass to glass by 0.6 to 1.2 V, depending on the layer, so only the mean of many is a prediction. A state's shares are as the DFT code divides it among the atoms, and another division would give other shares.", "zero_of_the_shifts": "The blank only adds HfO₂ to HfO₂, which should shift nothing, yet its vacuum step lies 0.26 ± 0.05 V from that of the stack with no layer, for an unknown cause. So the zero of these shifts is unsure by about that much, and those from the blank were mostly more negative than the measured ones.", "threshold_shift_of_all_cells_V": {"mean": -0.601, "standard_error": 0.066, "cells": 128, "mean_from_the_stack_with_no_layer": -0.336}, "r2SCAN": {"vacuum_step_hafnia_less_silica_eV": -1.244, "slab_gap_eV": 3.936, "highest_filled_state_shares": {"O": 0.79, "Si": 0.01, "Hf": 0.02, "Bi": 0.18, "B": 0.01}, "lowest_empty_state_shares": {"O": 0.39, "Si": 0.0, "Hf": 0.59, "Bi": 0.02, "B": 0.0}, "threshold_shift_V": -0.597, "largest_force_left_eV_per_angstrom": 0.044, "dopants": {"B": {"effective_coordination_number": 2.97, "oxygen_bond_angstrom": 1.374, "share_of_its_oxygens_on_Si": 0.27, "share_of_its_oxygens_on_Hf": 0.55}, "Bi": {"effective_coordination_number": 3.32, "oxygen_bond_angstrom": 2.154, "share_of_its_oxygens_on_Si": 0.25, "share_of_its_oxygens_on_Hf": 0.58}}, "Si_O_Si_bridges": 42, "oxygens_on_one_Si": 12, "O_O_bonds": 0}, "structure_from_the_learned_potentials": {"cell_angstrom": [10.5, 10.5, 29.0], "elements": "O Si O Si O O Si Si O Si O Si O O O O Si O O O O Si Si O O O Si O O O O O Si O O O O Si O O O O Si O O Si Si Si O O O Si O O Si O O O O O O Si Si O O O O O Si Si Si Si O Hf O O Hf O O O Hf Hf O O O Hf O Hf O Hf O O Hf O O O O Hf O O O O O Hf Hf O O Hf Hf O O Hf Hf O Hf O O Hf O O O O O O O O Hf O Hf O Hf O O O O O O Hf O O O Hf Hf Hf O O Bi O Bi O Bi Bi B O O O B O O O B B O O", "tags": "00111000011111000101011110011001010101110110101111110011011000000000001111222222211212111121222212111111212122222222212111122221112212121111211111111111111111111111", "positions_angstrom": [[10.264, 2.8, 5.278], [2.263, 7.018, 6.823], [0.425, 3.022, 15.843], [7.051, 1.047, 11.777], [4.45, 3.133, 10.577], [3.798, 2.827, 8.068], [10.419, 5.594, 7.318], [8.931, 3.667, 5.787], [3.517, 6.931, 5.82], [5.124, 3.362, 12.02], [4.086, 0.714, 9.779], [3.536, 2.248, 9.585], [9.07, 2.123, 14.15], [5.858, 9.103, 10.353], [2.628, 7.058, 8.403], [5.298, 7.05, 7.643], [6.586, 6.3, 8.236], [8.606, 0.802, 12.017], [7.691, 7.498, 8.301], [9.124, 6.388, 10.383], [1.378, 5.684, 6.639], [9.775, 1.185, 13.061], [6.414, 8.76, 11.868], [9.691, 2.416, 9.866], [0.586, 0.256, 10.696], [4.754, 1.205, 6.126], [3.985, 2.627, 6.463], [6.692, 1.04, 10.2], [0.33, 2.158, 12.231], [5.816, 10.239, 8.097], [1.142, 0.468, 5.908], [6.513, 2.495, 12.308], [9.658, 3.0, 8.348], [5.47, 7.452, 12.132], [2.437, 2.69, 5.915], [1.092, 9.265, 15.612], [10.167, 6.987, 8.095], [5.146, 6.228, 11.095], [2.803, 4.981, 15.083], [6.235, 10.309, 12.528], [7.506, 3.908, 5.001], [1.734, 8.452, 10.397], [5.565, 0.016, 9.634], [3.308, 9.922, 7.218], [10.163, 5.93, 12.445], [5.055, 7.336, 6.056], [0.624, 9.458, 9.778], [9.075, 7.465, 9.169], [6.131, 5.976, 9.792], [5.949, 7.57, 18.155], [9.6, 8.884, 9.712], [0.606, 0.854, 19.158], [1.452, 8.335, 6.314], [1.031, 9.946, 8.315], [2.244, 6.957, 9.985], [1.987, 2.393, 10.082], [5.306, 8.948, 5.832], [1.02, 6.008, 10.472], [5.411, 4.941, 12.067], [5.923, 6.235, 5.191], [10.247, 4.506, 8.5], [1.723, 9.815, 6.893], [6.281, 4.722, 5.762], [6.855, 5.044, 7.251], [4.933, 3.802, 5.834], [8.547, 2.899, 7.17], [9.44, 5.187, 6.097], [0.447, 2.175, 7.763], [0.943, 2.064, 6.194], [4.836, 10.209, 6.791], [0.551, 1.857, 10.636], [9.362, 2.935, 15.535], [5.822, 7.938, 15.798], [4.935, 9.465, 18.767], [0.612, 6.454, 23.936], [0.607, 8.896, 23.998], [9.361, 2.508, 23.575], [2.358, 6.503, 21.977], [4.107, 6.453, 23.934], [2.359, 1.255, 21.993], [2.358, 7.749, 23.566], [7.325, 4.147, 17.154], [8.442, 2.159, 16.661], [9.358, 9.228, 22.184], [5.725, 3.407, 15.982], [5.861, 2.508, 23.575], [4.058, 2.649, 19.695], [5.83, 1.671, 19.998], [9.056, 7.236, 18.092], [4.454, 2.928, 17.599], [5.855, 6.507, 21.977], [6.77, 10.422, 19.428], [0.611, 5.09, 22.459], [2.359, 3.973, 22.178], [7.61, 8.896, 23.999], [0.609, 3.652, 23.994], [4.242, 7.824, 19.957], [9.358, 7.751, 23.568], [8.942, 4.287, 18.635], [9.181, 9.761, 17.009], [7.561, 5.768, 20.322], [1.945, 0.65, 14.657], [1.288, 0.761, 17.739], [9.503, 6.188, 19.593], [4.109, 10.342, 22.475], [0.961, 2.305, 19.852], [9.362, 6.503, 21.98], [10.029, 7.998, 16.475], [7.61, 10.344, 22.478], [5.86, 3.978, 22.18], [7.61, 1.21, 23.952], [2.359, 2.505, 23.576], [0.609, 10.342, 22.476], [9.363, 3.974, 22.176], [7.612, 5.09, 22.457], [0.612, 1.208, 23.952], [4.107, 8.894, 23.996], [9.381, 2.991, 20.097], [4.11, 1.208, 23.951], [4.253, 0.813, 17.828], [3.928, 5.171, 20.401], [9.463, 1.138, 19.096], [0.452, 4.713, 20.346], [5.86, 9.232, 22.188], [7.612, 3.652, 23.99], [5.86, 1.259, 21.993], [5.858, 7.75, 23.566], [2.941, 9.058, 18.107], [7.936, 0.487, 17.723], [9.158, 7.524, 14.846], [4.109, 5.089, 22.459], [2.358, 9.228, 22.185], [7.523, 2.638, 20.527], [9.36, 1.254, 21.994], [2.754, 4.163, 17.961], [7.607, 6.455, 23.93], [4.392, 9.822, 15.449], [2.431, 3.829, 19.886], [0.949, 10.14, 20.198], [4.3, 10.449, 20.382], [4.108, 3.651, 23.992], [2.254, 8.456, 19.989], [2.723, 0.098, 16.547], [5.61, 6.178, 19.731], [6.297, 10.0, 16.85], [6.431, 2.298, 18.152], [5.291, 1.721, 14.747], [8.58, 4.343, 15.524], [1.988, 3.197, 14.414], [0.929, 6.62, 16.82], [2.862, 6.101, 16.757], [8.289, 6.439, 13.393], [6.319, 7.166, 16.852], [3.596, 6.412, 10.678], [6.976, 6.049, 16.591], [0.784, 7.301, 19.75], [10.289, 6.102, 11.122], [3.439, 2.145, 15.878], [4.217, 2.822, 13.249], [5.569, 4.71, 18.342], [5.52, 9.268, 15.968], [0.949, 10.226, 14.632], [7.885, 8.264, 12.227], [10.397, 10.355, 13.745]]}, "structure_after_r2SCAN": {"cell_angstrom": [10.5, 10.5, 29.0], "elements": "O Si O Si O O Si Si O Si O Si O O O O Si O O O O Si Si O O O Si O O O O O Si O O O O Si O O O O Si O O Si Si Si O O O Si O O Si O O O O O O Si Si O O O O O Si Si Si Si O Hf O O Hf O O O Hf Hf O O O Hf O Hf O Hf O O Hf O O O O Hf O O O O O Hf Hf O O Hf Hf O O Hf Hf O Hf O O Hf O O O O O O O O Hf O Hf O Hf O O O O O O Hf O O O Hf Hf Hf O O Bi O Bi O Bi Bi B O O O B O O O B B O O", "tags": "00111000011111000101011110011001010101110110101111110011011000000000001111222222211212111121222212111111212122222222212111122221112212121111211111111111111111111111", "positions_angstrom": [[10.264, 2.8, 5.278], [2.263, 7.018, 6.823], [0.329, 3.897, 15.889], [6.914, 1.19, 11.854], [4.289, 3.256, 10.582], [3.798, 2.827, 8.068], [10.419, 5.594, 7.318], [8.931, 3.667, 5.787], [3.517, 6.931, 5.82], [4.937, 3.528, 12.018], [4.086, 0.784, 9.78], [3.478, 2.289, 9.578], [9.102, 2.999, 14.078], [5.808, 9.178, 10.355], [2.628, 7.058, 8.403], [5.298, 7.05, 7.643], [6.586, 6.3, 8.236], [8.452, 1.221, 12.26], [7.691, 7.498, 8.301], [9.172, 6.464, 10.43], [1.378, 5.684, 6.639], [9.649, 1.786, 13.168], [6.433, 8.901, 11.847], [9.629, 2.402, 9.846], [0.519, 0.301, 10.741], [4.754, 1.205, 6.126], [3.985, 2.627, 6.463], [6.679, 1.107, 10.247], [0.293, 2.409, 12.173], [5.816, 10.239, 8.097], [1.142, 0.468, 5.908], [6.245, 2.588, 12.342], [9.658, 3.0, 8.348], [5.589, 7.536, 12.156], [2.437, 2.69, 5.915], [1.072, 10.068, 15.813], [10.167, 6.987, 8.095], [5.189, 6.354, 11.097], [2.682, 5.796, 15.103], [6.165, 10.401, 12.547], [7.506, 3.908, 5.001], [1.71, 8.516, 10.393], [5.563, 0.091, 9.629], [3.308, 9.922, 7.218], [10.256, 6.264, 12.535], [5.055, 7.336, 6.056], [0.592, 9.519, 9.788], [9.081, 7.488, 9.17], [6.144, 6.011, 9.795], [5.875, 8.497, 18.201], [9.582, 8.932, 9.666], [0.508, 1.842, 19.235], [1.452, 8.335, 6.314], [1.031, 9.946, 8.315], [2.26, 7.034, 9.995], [1.921, 2.389, 10.027], [5.306, 8.948, 5.832], [1.062, 6.066, 10.526], [5.38, 5.06, 12.053], [5.923, 6.235, 5.191], [10.247, 4.506, 8.5], [1.723, 9.815, 6.893], [6.281, 4.722, 5.762], [6.855, 5.044, 7.251], [4.933, 3.802, 5.834], [8.547, 2.899, 7.17], [9.44, 5.187, 6.097], [0.447, 2.175, 7.763], [0.943, 2.064, 6.194], [4.836, 10.209, 6.791], [0.495, 1.901, 10.641], [9.284, 3.767, 15.517], [5.712, 8.854, 15.862], [4.856, 10.403, 18.857], [0.527, 7.504, 23.997], [0.522, 9.945, 24.058], [9.276, 3.557, 23.636], [2.273, 7.553, 22.038], [4.022, 7.502, 23.995], [2.274, 2.305, 22.054], [2.273, 8.799, 23.627], [7.234, 5.052, 17.185], [8.337, 2.994, 16.614], [9.273, 10.278, 22.245], [5.61, 4.31, 16.036], [5.776, 3.557, 23.636], [3.97, 3.618, 19.74], [5.749, 2.632, 20.031], [8.914, 8.119, 18.1], [4.354, 3.88, 17.65], [5.77, 7.557, 22.037], [6.689, 11.372, 19.46], [0.526, 6.14, 22.52], [2.274, 5.023, 22.239], [7.524, 9.945, 24.06], [0.524, 4.702, 24.054], [4.17, 8.795, 20.036], [9.274, 8.801, 23.628], [8.83, 5.217, 18.677], [9.111, 10.611, 17.071], [7.486, 6.752, 20.383], [1.765, 1.5, 14.804], [1.197, 1.736, 17.82], [9.422, 7.15, 19.623], [4.024, 11.392, 22.536], [0.867, 3.291, 19.919], [9.276, 7.553, 22.041], [9.942, 8.814, 16.499], [7.525, 11.393, 22.538], [5.775, 5.028, 22.241], [7.525, 2.26, 24.013], [2.274, 3.555, 23.636], [0.524, 11.392, 22.537], [9.278, 5.023, 22.237], [7.527, 6.139, 22.518], [0.527, 2.258, 24.013], [4.022, 9.944, 24.056], [9.28, 3.968, 20.177], [4.025, 2.258, 24.012], [4.214, 1.746, 17.889], [3.846, 6.155, 20.459], [9.367, 2.108, 19.149], [0.378, 5.712, 20.398], [5.775, 10.282, 22.249], [7.528, 4.702, 24.051], [5.774, 2.309, 22.054], [5.773, 8.8, 23.627], [2.855, 10.016, 18.216], [7.893, 1.368, 17.753], [9.226, 8.195, 14.832], [4.024, 6.139, 22.519], [2.273, 10.278, 22.245], [7.43, 3.614, 20.588], [9.275, 2.304, 22.055], [2.682, 5.15, 18.028], [7.522, 7.505, 23.991], [4.297, 10.75, 15.525], [2.35, 4.808, 19.958], [0.86, 11.139, 20.278], [4.233, 11.432, 20.442], [4.023, 4.7, 24.052], [2.164, 9.428, 20.098], [2.617, 1.01, 16.672], [5.533, 7.129, 19.776], [6.258, 10.95, 16.826], [6.361, 3.27, 18.21], [5.208, 2.482, 14.924], [8.49, 5.178, 15.511], [1.868, 4.007, 14.432], [0.805, 7.423, 16.953], [2.754, 6.998, 16.72], [8.404, 6.887, 13.503], [6.223, 8.073, 16.898], [3.643, 6.594, 10.698], [6.874, 6.953, 16.614], [0.661, 8.328, 19.813], [10.342, 6.266, 11.191], [3.32, 3.033, 15.96], [4.002, 3.2, 13.295], [5.505, 5.659, 18.398], [5.439, 10.185, 16.023], [0.825, 11.024, 14.845], [7.954, 8.537, 12.118], [10.2, 11.052, 14.064]]}, "run_times": ["melt and quench of 2 cells with the learned potential PET-MAD, 64 runs (164 atoms): 2,165 to 8,249 s each on 4 vCPUs (AMD EPYC, Intel Xeon).", "r²SCAN relaxation, 128 runs (164 atoms): 113 to 926 s each on 16 vCPUs (AMD EPYC, Intel Xeon).", "HSE06 single point, 4 runs (164 atoms): 850 to 1,168 s each on 16 vCPUs (Intel Xeon)."]}